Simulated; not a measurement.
{"step": "Rh(PF3)* → Rh* + PF3*", "covered_by": "P*, 8 in the cell, or 7.9 a nm²", "face": "RhAl(110)", "about": "Part of a network of reactions for the thermal atomic layer deposition of RhAl on itself. The slab was cut from the crystal at rev-vdW-DF2's lattice (a = 2.990 Å), and is 6.4 Å thick, with its lowest 50% of atoms held and Al and Rh outermost. In rev-vdW-DF2 it had the lowest surface energy of 8 endings of 5 low-index faces that aren't polar, each in its smallest cell, at chemical potentials midway between those of the film's equilibria with its two neighbouring solids. In rev-vdW-DF2's tests of this slab with Cl, CO and an adatom, a finer k-mesh than the energies' moved an energy of adsorption by up to 0.04 eV (2.3%), a wider cell (where the site was the same) by 0.009 eV (0.5%), and more held layers by 0.06 eV (3.7%), where the percentages are of those energies' mean size.", "method": "Plane-wave PAW DFT in our DFT code. rev-vdW-DF2 made the structures and vibrations, from starts that learned potentials proposed, and r²SCAN+rVV10, optB88-vdW and RPBE are single points on those structures. optB88-vdW is close kin to rev-vdW-DF2, so their agreement shows little. RPBE has no dispersion, so it binds large fragments too weakly, to the slab and to each other. A star marks what is adsorbed. Energies are electronic, with no zero-point energy unless they say so. PET-MAD ran with D3 dispersion. The slab is Al32Rh32, with its lowest 32 atoms held, in a cell of 1.01 nm² by 25 Å, with a dipole correction. Its k-mesh is 2×2 shifted for structures and 3×3 for energies, which are extrapolated from a Gaussian smearing of 0.2 eV. Each energy had a search for lower electronic states. rev-vdW-DF2's also tested for a magnet, and the other methods have spin only where it found one. In a bond or a structure the slab's atoms are marked (s) and the layer's (l), and z is from the slab's highest atom under the layer alone. Atoms count as bonded within 1.22 times the sum of their covalent radii plus 0.1 Å, and hollows of different stacking aren't told apart. Wavenumbers are with the slab held still, so by the reduced mass the stretch of a bond to one of its atoms is too low, by up to about half where that atom is much the lighter. The layer is held still too, so the stretch of a heavy atom's bond to one of its light atoms can be several times too low. The layer serves as the surface. Its atoms stay near their places in the lowest arrangement found in which all touch the slab, and none of the slab's moves by over about 1.8 Å. Each energy is taken against that layer alone. Whatever the equation names is added to the whole layer. Whether such a layer would form, or last at a process's temperature, isn't tested here. Each reactant and product is at its lowest found, in a cell of its own with the whole layer.", "the_layer_alone_in_rev-vdW-DF2": {"copies_by_their_bonds": {"P to 2 Al and 1 Rh": 4, "P to 1 Al and 1 Rh": 4}, "contacts_of_bonding_length_between_copies": {"P–P": 8}}, "search": "The learned potential PET-MAD began 18 scans and 40 guesses with the bonds half made, and refined the lowest. DFT tried 2 of its lowest paths, and a lower one may exist. Moves between sites are taken to be faster than the step.", "known_errors": ["Against 15 barriers of small molecules on Ru, Rh, Ir and NiAl, derived from measurements (three are those of functionals that match molecular beams, one of them RPBE), the mean absolute error was 0.41 eV (46% of the mean size) in rev-vdW-DF2, 0.50 (55%) in r²SCAN+rVV10, 0.35 (39%) in optB88-vdW and 0.16 (18%) in RPBE. On average rev-vdW-DF2 put the 7 from the gas 0.56 eV (77%) too low, the 5 splittings on the surface 0.29 eV (31%) too low and the 3 recombinations 0.28 eV (22%) too high. In rev-vdW-DF2, 29 differences between them of over 0.2 eV (0.87 on average) were 58% off, and 86% had the right sign. So rev-vdW-DF2 missed our pass mark (0.2 eV and 25%, with differences under 50% off and 85% right in sign). RPBE met it. Trends between faces are barely tested. No measured case had a halogen, a precursor or a large ligand, or was on Mo or a silicide.", "In all 26 whole reactions that were checked against tabulated enthalpies (of metal halides, carbonyls and RuO₄), all four methods put the way from the gaseous precursor to the film too far uphill, by a mean 1.6 to 1.9 eV a molecule (47% to 57% of the mean size). Their spread doesn't show this error, and how it's shared among the steps is unknown.", "That check is of clean faces. Among spectators only two values were checked, water's binding among O on Ru and CO's barrier to burning among O on Rh (with 0.44 of a layer, against the measured 0.5), and the mean absolute error was 0.18 eV (20% of the mean size) in rev-vdW-DF2, 0.33 (37%) in r²SCAN+rVV10, 0.18 (21%) in optB88-vdW and 0.27 (30%) in RPBE. These are too few for a pass.", "A lower arrangement may exist. A fragment that is no step's reactant has seldom had such a start.", "Of 161 random states and tops on covered faces, a search twice as long from another seed found one lower by over 0.1 eV for 29 (18%), by 1.12 eV at most, and only a higher one for 25. It found one for 1 of the 2 that had none.", "In 14 random cases with no spin in the narrower cells, VASP's r²SCAN+rVV10 gave the saddles' heights over their two ends within 0.008 eV of this program's on average (1.0% of their mean size), and 0.04 eV at worst."], "outcome": "The top is a saddle that was converged on DFT's forces, with a negative curvature along its mode. DFT relaxations from its two sides gave the structures before and after it. Those could stop at 0.05 eV/Å, so either may be a shelf and no true minimum.", "top_above_the_reactants_eV": {"covered": {"r²SCAN+rVV10": 1.08, "optB88-vdW": 0.93, "RPBE": 1.04}, "clean": {"rev-vdW-DF2": 1.03, "optB88-vdW": 1.04, "RPBE": 1.08}}, "top_above_the_products_eV": {"covered": {"r²SCAN+rVV10": 1.1, "optB88-vdW": 1.13, "RPBE": 0.99}, "clean": {"rev-vdW-DF2": 0.98, "r²SCAN+rVV10": 0.98, "RPBE": 1.01}}, "reaction_energy_eV": {"covered": {"rev-vdW-DF2": -0.08, "r²SCAN+rVV10": -0.02, "optB88-vdW": -0.2, "RPBE": 0.05, "range": "0.25 eV, of values near zero (0.18 eV without RPBE)", "signs": "differ, but only by RPBE's"}, "clean": {"rev-vdW-DF2": 0.05, "r²SCAN+rVV10": -0.01, "optB88-vdW": 0.07, "RPBE": 0.07}}, "rise_of_the_top_from_the_clean_face_eV": {"r²SCAN+rVV10": -0.24, "optB88-vdW": -0.46, "RPBE": -0.39, "signs": "agree"}, "rates": {"about": "By transition-state theory, at kT/h over the highest in free energy of the top and the two sides, with no tunnelling, diffusion or count of equivalent paths. Where two fragments meet, a constant is per site, and is to be multiplied by both coverages. The adsorbate's atoms vibrate harmonically on a rigid slab, with imaginary modes and those under 50 cm⁻¹ raised to that, which understates the entropy of what is loosely bound. They leave out the layer's own vibrations and the entropy of its arrangements.", "°C": [200, 300, 400], "forward": {"rev-vdW-DF2_zero_point_change_to_the_top_eV": -0.03, "rev-vdW-DF2_prefactor_over_the_top_at_300_°C_per_s": "2.5e+13", "log10_rate_constant_per_s": {"rev-vdW-DF2": [3.3, 5.1, 6.4], "r²SCAN+rVV10": [2.2, 4.2, 5.6], "optB88-vdW": [3.8, 5.5, 6.7], "RPBE": [2.7, 4.6, 5.9], "range": [1.6, 1.3, 1.1], "range_without_RPBE": [1.6, 1.3, 1.1]}}, "backward": {"rev-vdW-DF2_zero_point_change_to_the_top_eV": -0.01, "rev-vdW-DF2_prefactor_over_the_top_at_300_°C_per_s": "2.9e+12", "log10_rate_constant_per_s": {"rev-vdW-DF2": [1.2, 3.2, 4.6], "r²SCAN+rVV10": [0.8, 2.9, 4.3], "optB88-vdW": [0.4, 2.5, 4.0], "RPBE": [2.0, 3.8, 5.1], "range": [1.6, 1.3, 1.1], "range_without_RPBE": [0.8, 0.7, 0.6]}}}, "in_rev-vdW-DF2": {"apart": {"Rh(PF3)*": "Rh to 1 Al and 2 P and 2 Rh", "Rh*": "Rh to 1 Al and 4 P", "PF3*": "no bond to the slab"}, "along_the_path": {"before": {"eV_against_the_top_on_the_structures_mesh": -0.85, "parting_Rh1–P3_Å": 2.21, "bonded": "Rh to 1 Al and 3 P and 1 Rh"}, "top": {"eV_against_the_top_on_the_structures_mesh": 0.0, "parting_Rh1–P3_Å": 3.32, "bonded": "Rh to 1 Al and 3 P and 1 Rh"}, "after": {"eV_against_the_top_on_the_structures_mesh": -0.04, "parting_Rh1–P3_Å": 3.91, "bonded": "Rh to 1 Al and 3 P and 1 Rh"}}, "at_the_top": {"bonds_to_the_slab_Å": {"Rh1–P(l)": [2.24, 2.38, 2.39], "Rh1–Al(s)": [2.54], "Rh1–Rh(s)": [2.69]}, "own_bonds_Å": {"F2–P3": 1.6, "P3–F4": 1.59, "P3–F5": 1.59}, "bader_charge_e": -0.39, "bader_charges_e": {"Rh1": -0.34, "F2": -0.8, "P3": 2.33, "F4": -0.79, "F5": -0.79}, "work_function_eV": {"the_layer_alone": 5.0, "with_it": 5.17}, "wavenumbers_cm-1": "41i 24 36 45 49 73 141 165 169 316 323 445 782 790 806", "structure_Å": "Rh1 0.00 0.00 2.09; F2 3.95 0.48 3.54; P3 2.86 -0.69 3.63; F4 2.13 -0.18 4.95; F5 3.78 -1.79 4.32; Al(s) -0.50 1.18 -0.10; Rh(s) 0.43 -1.29 -0.23; P(l) -2.20 0.40 1.95; P(l) 1.28 2.00 1.94; P(l) -0.16 -2.37 1.88"}}, "notes": ["PF3* is bound differently on the clean face (P to 1 Rh), so the two faces' values are of unlike states."], "doubts": ["Some of these results are doubtful; see the notes after them."], "notes_on_the_results": {"doubts": ["Rh(PF3)* moves an atom of the slab or the layer by 1.09 Å, so it doesn't simply lie on the face as that was cut.", "Rh* moves an atom of the slab or the layer by 0.77 Å, so it doesn't simply lie on the face as that was cut.", "The top moves an atom of the slab or the layer by 1.3 Å, so it doesn't simply lie on the face as that was cut.", "In rev-vdW-DF2 the minimum just after the top is shallow, and lies about 1.02 eV above the products' own states. The way on from there wasn't followed, so the barrier may be too low."]}, "run_times": ["a search for a fragment's layers with the learned potential PET-MAD (82 atoms): 1,605 s on 16 vCPUs (AMD EPYC).", "anneals by molecular dynamics, and relaxations with a learned potential, and not DFT (72 atoms): 125 s on one shared H100.", "relaxations with a learned potential, and not DFT (72 atoms): 2 s on one shared H100.", "rev-vdW-DF2 relaxation of a slab in our DFT code, 5 runs (72 atoms): 45 to 104 s each on 16 vCPUs (AMD EPYC, Intel Xeon).", "rev-vdW-DF2 single point on a slab in our DFT code, with a search for lower electronic states, 4 runs (72 to 77 atoms): 23 to 579 s each on 16 vCPUs (AMD EPYC, Intel Xeon).", "a search for a fragment's poses with the learned potential PET-MAD (77 atoms): 661 s on 16 vCPUs (AMD EPYC).", "a search for a step's saddles with the learned potential PET-MAD (77 atoms): 1,247 s on 16 vCPUs (Intel Xeon).", "rev-vdW-DF2 search for a saddle and its ends in our DFT code, with the learned potential PET-MAD choosing the steps (77 atoms): 761 s on 16 vCPUs (Intel Xeon).", "r²SCAN+rVV10 single point on a slab in our DFT code, with a search for lower electronic states, 2 runs (72 to 77 atoms): 292 to 311 s each on 16 vCPUs (Intel Xeon).", "optB88-vdW single point on a slab in our DFT code, with a search for lower electronic states, 2 runs (72 to 77 atoms): 49 to 71 s each on 16 vCPUs (Intel Xeon).", "RPBE single point on a slab in our DFT code, with a search for lower electronic states, 2 runs (72 to 77 atoms): 38 to 48 s each on 16 vCPUs (AMD EPYC, Intel Xeon).", "rev-vdW-DF2 force constants of an adsorbate by finite differences in our DFT code (77 atoms): 416 s on 16 vCPUs (Intel Xeon)."]}